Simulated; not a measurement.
{"formula": "Rb3Tm(BO3)2", "space_group": "P-3m1", "property": "effective masses", "method": {"name": "r²SCAN without spin–orbit coupling or phonons, as the bare bands' conductivity masses, averaged over each edge's carriers at 300 K", "program": "Our DFT code and BoltzTraP2 26.3.1", "known_error": "We have no test with 4f electrons in the core, and in our tests against HSE06 with spin–orbit coupling, r²SCAN's mean masses were 8% off for the electrons of 12 semiconductors and 13% off for the holes of nine, which were mostly too light."}, "notes": ["A carrier's mass is the harmonic mean over directions.", "The distance to the next band is the least at one k-point, among the states within 0.1 eV of the edge.", "Real 4f levels, which are left out, can lie within the gap, and then take the place of a band edge.", "Values are capped at 50 mₑ. A heavier mass is only rough, and the interpolation's noise can make it far too light.", "The remaining notes are on the crystal's structure and ground state.", "Tm is calculated as trivalent, with its 4f electrons held in the core, so their moment and levels are left out. Its PAW file is pslibrary's, regenerated with an added f projector that was set by agreement with VASP.", "Tm's empty 4f level may really lie below the conduction band, and narrow the gap.", "The gap in r²SCAN is usually too narrow, unless a real 4f level lies inside it."], "values": {"electron_mass_mₑ": 0.56, "electron_masses_by_direction_mₑ": {"in the ab plane": 0.66, "along c": 0.42}, "electron_density_of_states_mass_mₑ": 0.56, "effective_density_of_conduction_states_at_300_K_per_cm3": 1.1e+19, "conduction_bottom_at": "Γ", "distance_to_the_next_conduction_band_eV": 2.23, "hole_mass_mₑ": 2.1, "hole_masses_by_direction_mₑ": {"in the ab plane": 1.4, "along c": "over 50"}, "hole_density_of_states_mass_mₑ": 3.8, "effective_density_of_valence_states_at_300_K_per_cm3": 1.9e+20, "valence_top_at": "Γ", "distance_to_the_next_valence_band_eV": 0.24}, "structure": {"cell": {"a": 5.561, "c": 7.039}, "sites": [["Rb", "1a", 0, 0, 0], ["Rb", "2d", "1/3", "2/3", 0.243], ["Tm", "1b", 0, 0, 0.5], ["B", "2d", "1/3", "2/3", 0.6846], ["O", "6i", 0.1892, 0.8108, 0.6851]], "relaxed_in": "r²SCAN", "starting_structure": "a calculated one from the Alexandria database"}, "ground_state": {"method": "r²SCAN", "program": "our DFT code", "energy_above_hull_meV_per_atom": 0, "magnetic_order_without_4f_moments": "none"}, "notes_on_the_results": {"notes": ["Holes, whose edge lies at Γ: 1.43 mₑ in the ab plane and 520 along c, with a harmonic mean of 2.14. Their density-of-states mass, with all bands and valleys, is 3.83 mₑ. At the edge's own wavevector, the next band lies 0.26 eV lower. Among the states within 0.1 eV of the edge, that vertical distance falls to about 0.24 eV."]}, "run_times": {"this_property": ["Our DFT code, r²SCAN single point with band energies, 2 runs (12 atoms, 4×4×4 k-mesh): 8 s (bands at 3 k-points) and 12 s (bands at 38 k-points) on 4 vCPUs (Intel Xeon).", "Our DFT code, r²SCAN single point with band energies, 4 runs (12 atoms, 4×4×4 k-mesh): from 3 s (bands at 138 k-points) to 13 s (bands at 320 k-points) on 16 vCPUs, summing to 26 s.", "BoltzTraP2, band interpolation and Boltzmann transport (12 atoms, 3 bands, 250 irreducible k-points): 8 s on 4 vCPUs (AMD EPYC).", "Together these used 8.8 vCPU-minutes."]}}